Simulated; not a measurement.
{"formula": "FeAl3", "space_group": "P4_2/mnm", "property": "effective masses", "method": {"name": "r²SCAN without spin–orbit coupling or phonons, as the bare bands' conductivity masses, averaged over each edge's carriers at 300 K", "program": "The DFT code and BoltzTraP2 26.3.1", "known_error": "We have no test on the edges of a gap that may lie between d levels, whose masses depend strongly on the functional."}, "notes": ["A carrier's mass is the harmonic mean over directions.", "The distance to the next band is the least at one k-point, among the states within 0.1 eV of the edge.", "Coordinates of k are in the reciprocal axes of the conventional cell.", "The remaining notes are on the crystal's structure and ground state.", "r²SCAN puts the magnetic metals Cr, Fe and Co too low in energy beside many of their compounds, so one that has been made can seem unstable, most of all where that element is among its competing phases.", "In an intermetallic compound, boride, carbide or silicide of a transition metal, the gap in r²SCAN can be too wide as well as too narrow."], "caution": "Some of these results are doubtful; see the notes after them.", "structure": {"cell": {"a": 6.239, "c": 6.266}, "sites": [["Fe", "4f", 0.1545, 0.1545, 0], ["Al", "4c", 0, 0.5, 0], ["Al", "8j", 0.344, 0.344, 0.2628]], "relaxed_in": "r²SCAN", "starting_structure": "a calculated one from the Alexandria database"}, "values": {"electron_mass_mₑ": 1.2, "electron_masses_by_direction_mₑ": {"in the ab plane": 1.6, "along c": 0.84}, "electron_density_of_states_mass_mₑ": 1.8, "effective_density_of_conduction_states_at_300_K_per_cm3": 5.9e+19, "conduction_bottom_at": "near k = (0, 0, 0.39)", "distance_to_the_next_conduction_band_eV": 0.0, "hole_mass_mₑ": 0.61, "hole_masses_by_direction_mₑ": {"in the ab plane": 0.85, "along c": 0.39}, "hole_density_of_states_mass_mₑ": 1.2, "effective_density_of_valence_states_at_300_K_per_cm3": 3.1e+19, "valence_top_at": "A", "distance_to_the_next_valence_band_eV": 0.0}, "ground_state": {"method": "r²SCAN", "program": "dft", "energy_above_hull_meV_per_atom": 19, "magnetic_order": "none"}, "notes_on_the_results": {"notes": ["Two bands meet at the valence top.", "The gap of these bands, 0.28 eV, is well under HSE06's with spin–orbit coupling, 0.66, but HSE06 can overstate the gaps of such compounds, so either may be the nearer."]}, "run_times": {"this_property": ["r²SCAN single point with band energies, 2 runs (16 atoms, 5×5×5 k-mesh): 6 s (bands at 1 k-point) and 8 s (bands at 30 k-points) on 4 vCPUs (AMD EPYC).", "r²SCAN single point with band energies, 5 runs (16 atoms, 5×5×5 k-mesh): from 12 s (bands at 168 k-points) to 40 s (bands at 320 k-points) on 16 vCPUs, summing to 1.9 min.", "BoltzTraP2, band interpolation and Boltzmann transport (16 atoms, 7 bands, 537 irreducible k-points): 16 s on 4 vCPUs (AMD EPYC).", "Together these used 32 vCPU-minutes."]}}